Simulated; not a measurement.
{"reaction": "Mo(NEtMe)6 + H2O → Mo(NEtMe)5(OH) + HNEtMe", "what": "Exchange of NEtMe in hexakis(ethylmethylamido)molybdenum with H2O, in the gas", "ligands": {"NEtMe": "ethylmethylamido", "OH": "hydroxo"}, "about": "Each species is calculated as one uncharged molecule in vacuum, in its lowest form found, whatever its form in a real solid, liquid or vapour. Molecules are chosen to fill series, and some have never been made.", "series": ["Exchange of X in MoX6 with H2O, in the gas"], "method": {"program": "The DFT code, in Gaussian basis sets, with all electrons and scalar relativity (X2C).", "structures": "Shapes, conformers and spins were searched with the learned potential OrbMol-v2. The lowest few of each spin were then relaxed in PBE0-D3(BJ), which also gave the harmonic vibrations. That used x2c-TZVPPall on C and H, and the energies' basis on other atoms.", "energies": "Single points on those structures, each with a search for lower electronic states, in x2c-TZVPPall (quadruple zeta from K on) with added diffuse functions, and with no counterpoise correction. Open shells are unrestricted, and so is a singlet where that lowers it. Each species has the spin that is lowest in ωB97M-V, which is the main method. ωB97M(2) is a double hybrid.", "thermal_terms": "An ideal gas at 1 bar, of rigid rotors with PBE0-D3(BJ)'s unscaled harmonic vibrations. The entropy of modes under about 100 cm⁻¹ is damped by Grimme's formula. Only one conformer counts, so entropies and free energies of floppy molecules are rough. All the methods share these terms, and the spin–orbit shift.", "charges_and_bond_orders": "Intrinsic charges and spin populations come from the DFT code's own form of intrinsic atomic orbitals, and bond orders are Wiberg–Mayer indices in similar orbitals.", "spin_orbit_coupling": "Its shift is that of self-consistent two-component PBE0, in a triple-zeta basis with spin–orbit core potentials on heavy atoms. A light degenerate radical has its first-order lowering instead, and a free F, Cl or Br atom has its hydride's shift plus that lowering (an atom's from the DFT code's built-in PBE atom)."}, "check_against_measurements": "This reaction counts as unchecked, as the check had too few cases like it. On 30 measured exchange enthalpies (nearly all the mean, per ligand, of replacing all of a centre's halides, methyls or hydrides with HF or water), ωB97M-V is off by a mean of 5 kJ/mol (11%), and passes the marks that were set beforehand.", "check_of_the_search": "Of 139 random reactions that were searched again, with 2.5 times the effort and other random starts, 0 of 263 species and 2 of 32 saddles came out over 4 kJ/mol lower. The largest fall in a barrier was 41 kJ/mol (13%). The reaction enthalpies moved by a mean of 0.1 kJ/mol (0.04%). That leaves out 1 whose repeat hadn't ended.", "products_less_reactants": {"enthalpy_at_298_K_kJ_per_mol": {"ωB97M-V": -39.7, "PBE0-D3(BJ)": -37.9, "r²SCAN-D4": -42.1, "ωB97M(2)": -29.9}, "agreement": "The 4 values agree on its sign. They span 12 kJ/mol, or 31% of ωB97M-V's.", "its_parts_kJ_per_mol": {"ωB97M-V electronic energy": -41.1, "spin–orbit shift": 0.0, "PBE0-D3(BJ) zero-point energy": 3.6, "heating to 298 K": -2.2}, "PBE0-D3(BJ)_entropy_at_298_K_J_per_mol_K": 63, "ωB97M-V_Gibbs_energy_at_1_bar_kJ_per_mol": {"298 K": -58, "500 K": -70, "700 K": -80}, "D3(BJ)_dispersion's_part_of_PBE0's_value_kJ_per_mol": 35.7}, "barrier": {"path": "One step, in the reactant's spin, in which one molecule of the co-reactant binds to the centre, and passes a hydrogen to the leaving ligand's donor atom. No other mechanism was searched, and one may be faster. Any complex of the two reactants isn't calculated here. Where a Lewis acid meets a base such as NH3 or H2O, the barrier from their complex can be higher by 100 kJ/mol or more.", "search": "It's the lowest found in 48 tries with the learned potential OrbMol-v2, refined in PBE0-D3(BJ). Only the potential's own saddle, which lies close by, was followed downhill to both sides.", "check_against_measurements": "This kind of step is unchecked, as the check had no such case. A check on 9 measured activation energies (of β-hydride elimination from alkyls of B, Al and Ga, and of the decay of SiH4, Si2H6 and GeH4) missed its marks, as only 5 gave a saddle in PBE0. With ωB97M-V added for such saddles, 9 of the same cases give one, and ωB97M-V is off by a mean of 10 kJ/mol (6.3%), and most on Si2H6, whose saddle lies under its products. Its changes between like molecules are 83% off, and too few are clear for a verdict.", "from_the_separate_reactants_to_the_saddle_without_tunnelling": {"enthalpy_at_298_K_kJ_per_mol": {"ωB97M-V": 188.6, "PBE0-D3(BJ)": 190.4, "r²SCAN-D4": 170.9, "ωB97M(2)": 182.7}, "agreement": "The 4 values agree on its sign. They span 19 kJ/mol, or 10% of ωB97M-V's.", "its_parts_kJ_per_mol": {"ωB97M-V electronic energy": 184.4, "spin–orbit shift": 0.0, "PBE0-D3(BJ) zero-point energy": 13.2, "heating to 298 K": -8.9}, "PBE0-D3(BJ)_entropy_at_298_K_J_per_mol_K": -188, "ωB97M-V_Gibbs_energy_at_1_bar_kJ_per_mol": {"298 K": 245, "500 K": 282, "700 K": 319}, "D3(BJ)_dispersion's_part_of_PBE0's_value_kJ_per_mol": -9.6}, "saddle_in_PBE0-D3(BJ)": {"imaginary_wavenumber_cm⁻¹": 173, "breaking": [{"bond": "O–H", "length_Å": 1.381, "order": 0.26}, {"bond": "Mo–N", "length_Å": 2.459, "order": 0.32}], "forming": [{"bond": "N–H", "length_Å": 1.097, "order": 0.61}, {"bond": "Mo–O", "length_Å": 2.607, "order": 0.28}], "moving_hydrogen's_intrinsic_charge_e": 0.3, "centre's_intrinsic_charge_e": 1.5, "atoms_Å": "Mo 0.000 0.000 0.000; C 3.765 2.344 1.568; C 2.261 2.207 1.380; N 1.876 1.584 0.124; C 2.337 2.330 -1.038; H 4.211 3.015 0.832; H 4.251 1.370 1.477; H 3.986 2.747 2.558; H 1.794 3.197 1.466; H 1.853 1.603 2.188; H 1.771 2.033 -1.919; H 3.399 2.152 -1.241; H 2.201 3.405 -0.900; C -2.107 2.610 -2.861; C -2.021 1.639 -1.686; N -0.788 1.678 -0.914; C -0.483 3.063 -0.629; H -2.142 3.653 -2.549; H -3.021 2.403 -3.422; H -1.264 2.493 -3.546; H -2.165 0.640 -2.078; H -2.882 1.847 -1.028; H -1.384 3.624 -0.346; H 0.226 3.144 0.182; H -0.066 3.576 -1.502; C 1.583 -0.079 -3.926; C 0.290 -0.052 -3.118; N 0.368 -0.725 -1.840; C 0.719 -2.120 -2.021; H 2.422 0.296 -3.336; H 1.836 -1.078 -4.283; H 1.474 0.564 -4.801; H -0.508 -0.495 -3.739; H 0.018 0.981 -2.925; H 0.710 -2.637 -1.068; H 1.719 -2.240 -2.453; H 0.019 -2.611 -2.713; C -1.159 3.222 2.624; C -1.593 1.939 1.920; N -0.591 0.895 1.769; C -0.234 0.464 3.102; H -1.974 3.947 2.573; H -0.283 3.669 2.158; H -0.937 3.062 3.680; H -2.003 2.179 0.946; H -2.429 1.528 2.507; H 0.184 1.292 3.685; H -1.116 0.116 3.664; H 0.507 -0.323 3.093; C 2.316 -3.194 1.387; C 1.643 -1.932 1.903; N 0.400 -1.611 1.192; C -0.632 -2.441 1.767; H 2.666 -3.017 0.374; H 3.174 -3.437 2.018; H 1.643 -4.054 1.400; H 1.402 -2.076 2.967; H 2.348 -1.111 1.830; H -0.221 -3.405 2.077; H -1.432 -2.615 1.057; H -1.080 -1.989 2.663; C -2.499 -3.024 -1.143; C -2.354 -1.520 -1.332; N -1.810 -0.805 -0.184; C -2.877 -0.608 0.776; H -3.144 -3.273 -0.298; H -1.532 -3.501 -0.987; H -2.951 -3.457 -2.038; H -3.346 -1.107 -1.560; H -1.723 -1.337 -2.196; H -2.490 -0.483 1.781; H -3.559 -1.464 0.776; H -3.473 0.278 0.525; O 2.489 -0.747 -0.203; H 2.367 0.606 0.047; H 2.567 -0.775 -1.156"}}, "rates": {"method": "Transition-state theory for this one path, with no tunnelling or recrossing, for a free precursor molecule in 100 Pa of the co-reactant. It's capped where the step or its reverse would outrun the collisions of hard spheres 5 Å across. Where the two bind by over about 90 kJ/mol, most of the precursor can be held as their complex, and reacts more slowly than this. It's the forward rate alone, in the high-pressure limit, so a small molecule at a reactor's pressure can be far slower, and a surface far faster. The rates aren't checked against measurements, and an error of 10 kJ/mol changes one 8-fold at 300 °C. The methods share their entropies, whose error can be tenfold too, and isn't in the spread.", "200 °C": {"log10_of_the_rate_per_s": {"ωB97M-V": -20.6, "PBE0-D3(BJ)": -20.8, "r²SCAN-D4": -18.6, "ωB97M(2)": -19.9}, "spread_across_methods_in_powers_of_ten": 2.1, "in_ωB97M-V": {"set_by": "the saddle", "ΔH_kJ_per_mol": 187, "log10_of_the_prefactor_of_exp(−ΔH/RT)_per_s": 0.1}}, "300 °C": {"log10_of_the_rate_per_s": {"ωB97M-V": -16.8, "PBE0-D3(BJ)": -17.0, "r²SCAN-D4": -15.2, "ωB97M(2)": -16.3}, "spread_across_methods_in_powers_of_ten": 1.8, "in_ωB97M-V": {"set_by": "the saddle", "ΔH_kJ_per_mol": 187, "log10_of_the_prefactor_of_exp(−ΔH/RT)_per_s": 0.2}}, "400 °C": {"log10_of_the_rate_per_s": {"ωB97M-V": -14.2, "PBE0-D3(BJ)": -14.3, "r²SCAN-D4": -12.8, "ωB97M(2)": -13.7}, "spread_across_methods_in_powers_of_ten": 1.5, "in_ωB97M-V": {"set_by": "the saddle", "ΔH_kJ_per_mol": 187, "log10_of_the_prefactor_of_exp(−ΔH/RT)_per_s": 0.3}}}, "species": [{"species": "Mo(NEtMe)6", "name": "hexakis(ethylmethylamido)molybdenum", "formula": "C18H48MoN6", "spin": "singlet", "starts_relaxed": {"by the learned potential": 76, "by DFT, until clearly higher": 2}, "in_PBE0-D3(BJ)": {"bonds_to_the_centre": [{"ligand": "NEtMe", "count": 5, "distances_Å": {"Mo–N": 2.028}, "bond_order": 0.85, "relaxed_force_constant_N_per_m": 246, "ligand's_intrinsic_charge_e": -0.25}, {"ligand": "NEtMe", "count": 1, "distances_Å": {"Mo–N": 2.039}, "bond_order": 0.84, "relaxed_force_constant_N_per_m": 232, "ligand's_intrinsic_charge_e": -0.26}], "angles_degrees": {"N–Mo–N": [88, 89, 90, 91, 92, 178, 179]}, "centre's_charge_e": {"intrinsic": 1.5, "Bader": 2.44}, "dipole_moment_D": 0.08, "highest_filled_level_eV": -5.4, "orbital_gap_eV": 3.7, "zero_point_energy_kJ_per_mol": 1753.8, "entropy_at_298_K_J_per_mol_K": 851, "strongest_harmonic_infrared_bands_[cm⁻¹,km/mol]": [[893, 309], [1021, 559], [2963, 690], [2972, 404], [3053, 275]], "atoms_Å": "Mo 0.000 0.000 0.000; C 3.134 2.024 2.010; C 2.037 2.150 0.958; N 1.776 0.968 0.156; C 2.946 0.650 -0.629; H 4.109 1.803 1.574; H 2.902 1.248 2.740; H 3.225 2.970 2.548; H 2.316 2.976 0.284; H 1.111 2.442 1.446; H 2.735 -0.160 -1.317; H 3.794 0.347 -0.002; H 3.286 1.523 -1.208; C -0.205 3.992 -1.022; C 0.053 2.630 -1.656; N -0.735 1.539 -1.105; C -2.097 1.674 -1.570; H -1.235 4.326 -1.155; H 0.443 4.741 -1.483; H 0.008 3.970 0.046; H 1.107 2.386 -1.551; H -0.148 2.708 -2.736; H -2.170 1.522 -2.659; H -2.750 0.957 -1.085; H -2.496 2.678 -1.378; C 1.587 0.117 -3.802; C 0.339 -0.383 -3.083; N 0.554 -0.903 -1.742; C 1.154 -2.213 -1.855; H 2.012 0.983 -3.296; H 2.359 -0.651 -3.872; H 1.327 0.414 -4.820; H -0.112 -1.175 -3.702; H -0.380 0.430 -3.033; H 1.237 -2.687 -0.885; H 2.160 -2.173 -2.296; H 0.557 -2.860 -2.513; C -0.951 -0.221 3.916; C -0.050 0.624 3.025; N -0.584 0.911 1.706; C -1.522 2.003 1.793; H -0.493 -0.345 4.900; H -1.102 -1.210 3.484; H -1.929 0.240 4.065; H 0.906 0.119 2.922; H 0.153 1.577 3.537; H -2.288 1.820 2.559; H -1.019 2.940 2.077; H -2.026 2.167 0.847; C 3.047 -2.628 1.067; C 2.086 -1.613 1.674; N 0.763 -1.545 1.076; C 0.039 -2.752 1.411; H 3.295 -2.372 0.037; H 3.975 -2.637 1.644; H 2.644 -3.642 1.080; H 1.972 -1.854 2.743; H 2.539 -0.627 1.616; H 0.403 -3.630 0.859; H -1.016 -2.643 1.183; H 0.152 -2.989 2.478; C -2.312 -3.095 -1.217; C -2.326 -1.574 -1.308; N -1.809 -0.895 -0.129; C -2.845 -0.866 0.878; H -2.887 -3.462 -0.365; H -1.293 -3.468 -1.125; H -2.752 -3.524 -2.120; H -3.363 -1.247 -1.480; H -1.755 -1.269 -2.180; H -2.475 -0.439 1.801; H -3.224 -1.873 1.096; H -3.712 -0.279 0.540"}}, {"species": "H2O", "name": "water", "formula": "H2O", "smiles": "O", "spin": "singlet"}, {"species": "Mo(NEtMe)5(OH)", "name": "pentakis(ethylmethylamido)(hydroxo)molybdenum", "formula": "C15H41MoN5O", "spin": "singlet", "starts_relaxed": {"by the learned potential": 68, "by DFT, until clearly higher": 2}, "in_PBE0-D3(BJ)": {"bonds_to_the_centre": [{"ligand": "NEtMe", "count": 1, "distances_Å": {"Mo–N": 2.007}, "bond_order": 0.88, "relaxed_force_constant_N_per_m": 262, "ligand's_intrinsic_charge_e": -0.22}, {"ligand": "NEtMe", "count": 1, "distances_Å": {"Mo–N": 2.033}, "bond_order": 0.81, "relaxed_force_constant_N_per_m": 239, "ligand's_intrinsic_charge_e": -0.28}, {"ligand": "NEtMe", "count": 1, "distances_Å": {"Mo–N": 1.986}, "bond_order": 1.0, "relaxed_force_constant_N_per_m": 291, "ligand's_intrinsic_charge_e": -0.18}, {"ligand": "NEtMe", "count": 2, "distances_Å": {"Mo–N": 2.019}, "bond_order": 0.88, "relaxed_force_constant_N_per_m": 254, "ligand's_intrinsic_charge_e": -0.21}, {"ligand": "OH", "count": 1, "distances_Å": {"Mo–O": 1.98}, "bond_order": 0.69, "relaxed_force_constant_N_per_m": 238, "ligand's_intrinsic_charge_e": -0.45}], "angles_degrees": {"N–Mo–N": [88, 89, 90, 91, 92, 93, 94, 174, 175], "N–Mo–O": [87, 88, 179]}, "centre's_charge_e": {"intrinsic": 1.57, "Bader": 2.51}, "dipole_moment_D": 2.11, "highest_filled_level_eV": -5.47, "orbital_gap_eV": 3.62, "zero_point_energy_kJ_per_mol": 1496.3, "entropy_at_298_K_J_per_mol_K": 794, "strongest_harmonic_infrared_bands_[cm⁻¹,km/mol]": [[898, 232], [1022, 388], [2970, 453], [2982, 226], [2993, 390]], "atoms_Å": "Mo 0.000 0.000 0.000; C 0.147 -0.889 3.866; C -0.671 -1.343 2.665; N -0.976 -0.267 1.733; C -2.118 0.478 2.204; H 1.123 -0.524 3.545; H 0.304 -1.726 4.550; H -0.346 -0.091 4.425; H -1.613 -1.786 3.018; H -0.116 -2.114 2.137; H -2.349 1.299 1.534; H -1.949 0.894 3.206; H -3.006 -0.167 2.288; C 3.655 1.396 0.745; C 2.370 2.001 0.189; N 1.155 1.477 0.785; C 0.960 2.084 2.080; H 3.721 0.333 0.505; H 4.526 1.887 0.304; H 3.726 1.511 1.828; H 2.404 3.091 0.340; H 2.337 1.827 -0.883; H 0.935 3.181 1.994; H 0.033 1.750 2.532; H 1.770 1.848 2.785; C -1.906 3.623 0.242; C -1.081 2.782 -0.722; N -1.309 1.346 -0.647; C -2.604 1.023 -1.211; H -2.979 3.473 0.113; H -1.700 4.681 0.071; H -1.647 3.395 1.276; H -0.026 2.967 -0.536; H -1.299 3.110 -1.749; H -3.422 1.428 -0.604; H -2.726 -0.053 -1.282; H -2.710 1.458 -2.214; C 0.127 -3.604 -1.561; C -0.667 -2.347 -1.899; N -1.037 -1.573 -0.726; C -2.100 -2.261 -0.027; H 0.444 -4.105 -2.478; H -0.465 -4.315 -0.983; H 1.008 -3.341 -0.976; H -0.076 -1.723 -2.562; H -1.577 -2.631 -2.446; H -2.606 -1.599 0.670; H -2.843 -2.645 -0.739; H -1.733 -3.124 0.543; C 1.329 1.945 -3.391; C 0.541 0.716 -2.956; N 1.020 0.077 -1.741; C 2.260 -0.617 -2.009; H 0.923 2.328 -4.330; H 2.384 1.719 -3.556; H 1.261 2.739 -2.647; H -0.502 0.992 -2.822; H 0.571 -0.017 -3.777; H 2.175 -1.235 -2.914; H 3.091 0.080 -2.182; H 2.517 -1.259 -1.171; O 1.342 -1.308 0.638; H 2.046 -0.881 1.129"}}, {"species": "HNEtMe", "name": "ethylmethylamine", "formula": "C3H9N", "smiles": "CCNC", "spin": "singlet"}], "run_times": ["search over shapes, conformers and spins, with the learned potential OrbMol-v2, 4 runs (3 to 73 atoms): 13 to 2,766 s each on 4 vCPUs (AMD EPYC).", "PBE0-D3(BJ) relaxations and vibrations, in the DFT code (73 atoms): 150 s on one H200.", "single points in four functionals, with PBE0's charges and bond orders, in the DFT code, 2 runs (73 to 76 atoms): 81 to 94 s each on one H200.", "PBE0-D3(BJ) relaxations and vibrations, in the DFT code, 2 runs (3 to 13 atoms): 7 to 25 s each on 4 vCPUs (AMD EPYC).", "single points in four functionals, with PBE0's charges and bond orders, in the DFT code, 2 runs (3 to 13 atoms): 13 to 39 s each on 4 vCPUs (AMD EPYC).", "PBE0-D3(BJ) relaxations and vibrations, in the DFT code (63 atoms): 1,383 s on 32 vCPUs (AMD EPYC).", "single points in four functionals, with PBE0's charges and bond orders, in the DFT code (63 atoms): 736 s on 32 vCPUs (AMD EPYC).", "PBE0 single points without and with spin–orbit coupling, in the DFT code, 3 runs (63 to 76 atoms): 59 to 101 s each on 32 vCPUs (AMD EPYC).", "PBE0 single points without and with spin–orbit coupling, in the DFT code, 2 runs (3 to 13 atoms): 3 to 6 s each on 4 vCPUs (AMD EPYC).", "search for the saddle point, with the learned potential OrbMol-v2 (76 atoms): 16,201 s on 4 vCPUs (AMD EPYC).", "PBE0-D3(BJ) saddle search and vibrations, in the DFT code (76 atoms): 77 s on one H200."]}